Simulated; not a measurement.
{"formula": "Ca4RuGa", "space_group": "C2/c", "property": "orbital make-up of the electronic states", "method": {"name": "r²SCAN, with Löwdin's projections of the states", "program": "our DFT code", "known_error": "In our tests on 61 crystals, our DFT code and VASP agreed within 0.05 eV on a centre and 1 point on a share nine times in ten, but another choice of orbitals often changes a share by 10 to 60% of itself, and typically moves a centre by 0.1 eV, or by 0.3 for an early metal's d and 0.7 for a metal's p."}, "notes": ["Our DFT code projects the states on free atoms' orbitals, made orthogonal by Löwdin's method, and our own script averages over energy, so counts and shares are approximate.", "A shell's centre is the mean energy of the middle 80% of its filled states, over all its element's atoms, and its marks are the means around their 10% and 90% points. Its count includes its share of the bonds, so a formally empty shell has one too.", "Energies are from the Fermi level, and states are counted down to −12 eV, or −17 for Ga 4s and Ga 4p. A shell may have gaps between its marks, so its centre is a mean and needn't be a level. Weight in a distant band can pull a mark far out, and the centre too.", "Densities of states are of both spins, and are converged to about 5%, except beside narrow peaks and in dips. Those at the Fermi level are averaged over about 0.1 eV, so beside a steep edge they take in its tail.", "The rest of the states lies in shells that aren't named, such as most elements' outer s, or in no orbital, as between the atoms. Most metals' empty p shells aren't projected on, so their neighbours' counts and shares take in part of that weight.", "The empty d shell of Ca is projected on for the shares, and not for the counts.", "The d shell of Ca is wide enough to take in part of the neighbours' states, so its weight at the Fermi level can be too high."], "values": {"filled_shells": {"Ru 4d": {"electrons_per_atom": 8.0, "centre_eV": -1.74, "lower_mark_eV": -2.8, "upper_mark_eV": -0.8}, "Ga 4s": {"electrons_per_atom": 1.7, "centre_eV": -5.71, "lower_mark_eV": -6.3, "upper_mark_eV": -3.2}, "Ga 4p": {"electrons_per_atom": 3.7, "centre_eV": -1.05, "lower_mark_eV": -2.4, "upper_mark_eV": -0.3}}, "states_at_the_fermi_level_per_eV_per_atom": 0.37, "mean_states_per_eV_per_atom_in_ranges_from_the_fermi_level": {"−1.5 to 0 eV": 0.87, "−0.3 to 0 eV": 0.49, "0 to 0.3 eV": 0.42, "0 to 1.5 eV": 0.73}, "shares_at_the_fermi_level_percent": {"Ca 3d": 36, "Ru 4d": 25, "Ga 4p": 21, "Ga 4s": 1, "the rest": 17}, "states_at_the_fermi_level_per_eV_per_atom_of_its_element": {"Ca 3d": 0.2, "Ru 4d": 0.56, "Ga 4s": 0.014, "Ga 4p": 0.48}}, "structure": {"cell": {"a": 9.111, "b": 14.05, "c": 5.363, "beta": 108.05}, "sites": [["Ca", "8f", 0.1203, 0.1751, 0.0655], ["Ca", "8f", 0.195, 0.4287, 0.3503], ["Ru", "4e", 0, 0.0015, 0.25], ["Ga", "4e", 0, 0.6351, 0.25]], "relaxed_in": "r²SCAN", "starting_structure": "a calculated one from the Alexandria database"}, "ground_state": {"method": "r²SCAN", "program": "our DFT code", "energy_above_hull_meV_per_atom": 74, "magnetic_order": "none"}, "notes_on_the_results": {"notes": ["Within 1.5 eV of the Fermi level the density of states, per eV and atom and averaged over about 0.1 eV, is highest (1.44) at −1.05 eV. It stays above half of that from −2.48 to −0.38 eV, which reaches beyond those 1.5 eV. Within 1.5 eV of the Fermi level it is lowest (0.37) at the Fermi level."]}, "run_times": {"this_property": ["Our DFT code, r²SCAN single point with density of states, 2 runs (12 atoms, 175 k-points, 1,053-point k-mesh for the density of states): 49 s to 2.3 min each on 16 vCPUs (Intel Xeon).", "Of these, the runs added for the analysis of the shells (methods run: r²SCAN) used 13 vCPU-minutes.", "Of these, the runs added for the analysis of the Fermi level (methods run: r²SCAN) used 37 vCPU-minutes.", "A calculation may also rest on runs that weren't added for it."]}}